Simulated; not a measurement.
{"formula": "ZnS", "space_group": "P6_3mc", "property": "vacancy", "of": {"defect": "Zn vacancy", "charge": 0}, "method": {"name": "r²SCAN supercell, relaxed in a fixed cell", "program": "dft", "known_error": "In 25 pure metals the vacancy's energy was 0.3 eV from the measured one on average and up to 1.1 eV off, and five vacancies other than O's in compounds with a gap were 0.2 to 1.1 eV too low; no alloy or metallic compound was checked, and of magnetic compounds only two oxides, whose O vacancies were 0.3 and 0.9 eV too high."}, "notes": ["It is in a supercell of 72 atoms that repeats every 11.4 Å.", "In the compound the chemical potential of Zn is at most its element's, and wherever it is lower, the vacancy costs less by as much.", "A hybrid might put the form with bonded anions lowest, since a functional without exact exchange favours holes that are spread out. HSE with 34.5% exact exchange and spin–orbit coupling puts the Te–Te pair of CdTe's Cd vacancy 0.52 eV under the tetrahedral form (Kavanagh et al., arXiv:2103.00984).", "This functional tends to spread holes that may really be localised, with a distortion and a deep level, and no starting structure was made to localise a single one.", "Only the neutral defect was calculated, though in a crystal with a gap a charged one may cost less.", "The remaining notes are on the crystal's structure and ground state.", "The gap in r²SCAN is typically 20 to 30% too narrow, by our tests."], "caution": "Some of these results are doubtful; see the notes after them.", "structure": {"cell": {"a": 3.806, "c": 6.245}, "sites": [["Zn", "2b", "1/3", "2/3", 0], ["S", "2b", "1/3", "2/3", 0.3743]], "relaxed_in": "r²SCAN", "starting_structure": "a measured one from the Crystallography Open Database"}, "values": {"formation_energy_with_its_atom_put_in_its_element_eV": 4.59, "the_same_with_no_atom_moved_eV": 4.72, "element_as": "hcp Zn (space group P6_3/mmc)", "change_of_net_moment_muB": null}, "ground_state": {"method": "r²SCAN", "program": "dft", "energy_above_hull_meV_per_atom": 0, "magnetic_order": "none"}, "notes_on_the_results": {"notes": ["Relaxing moves the nearest atoms: 4 S by 0.04 Å inwards on average.", "It has a moment of 1.19 μB. This cell's electrons don't divide between the spins in whole numbers, as a lone defect's would, so its moment is unsure. The crystal's gap in r²SCAN is 2.78 eV, and the vacancy leaves 2.0 holes in the valence band or near it. Electrons or holes crowd the band of so small a cell, and an estimate of that, 0.04 eV, has been taken off the energy.", "A learned potential (PET-OMat) gave DFT its first guess, and found no other low minimum by pushing the atoms around this vacancy. Two further starting structures for DFT had a new bond between two of the vacancy's anions. Those gave no clearly lower form. Also relaxed: the same site from a starting structure with bonded anions, 0.28 eV higher (its largest move is S's 0.85 Å and its shortest new contact is S–S at 2.13 Å); the same site from a starting structure with bonded anions, 0.45 eV higher (its largest move is S's 1.15 Å and its shortest new contact is S–S at 2.16 Å)."]}, "run_times": {"this_property": ["The learned potential PET-OMat, relaxations of a supercell with a vacancy (71 atoms, 1 defect position): 36 s on 16 vCPUs (AMD EPYC).", "r²SCAN relaxation in a fixed cell, 5 runs (2×2×2 k-mesh): from 25 s (72 atoms, 4 steps) to 48 s (71 atoms, 8 steps) on 16 vCPUs (AMD EPYC), summing to 2.8 min.", "r²SCAN single point, 8 runs (71 atoms, spin-polarised): from 26 s (2×2×2 k-mesh) to 81 s (3×3×3 k-mesh) on 16 vCPUs (AMD EPYC), summing to 5.4 min.", "r²SCAN single point, 2 runs (4 atoms): 5 s (144 k-points) and 6 s (486 k-points) on 4 vCPUs (AMD EPYC).", "Together these used 2.4 vCPU-hours.", "Its runs, timed or not, include those on the perfect crystal, but not any shared ones behind its element's energy."]}}